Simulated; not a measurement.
{"formula": "HfAu6Zn6", "space_group": "P6/mmm", "property": "relaxed structure and formation energy", "method": {"name": "r²SCAN", "program": "our DFT code", "known_error": "On alloys and other crystals with few anions or none in our tests, it missed measured formation enthalpies by 0.05 eV per atom and volumes by 1.5% on average. Its competing phases and elements may have used any of our builds. Put on one zero, their energies agreed within 0.13 meV per atom in nine of ten, but about one magnetic run in fifty ended in another state."}, "notes": ["A learned potential took the relaxation's first steps, and DFT finished it. No distortion of lower symmetry was looked for, except any that an order of spins or orbitals brings, so the crystal may be unstable against one.", "The values with spin–orbit coupling rest on a further run, with no atom moved. All the others leave it out. In our tests on six compounds, our DFT code and VASP differed by 0.01 eV per atom on average in the coupling's effect on the formation energy.", "The hull is built from a list of measured and predicted phases of these elements, in the same method. Most of those were relaxed by a learned potential and then loosely by DFT, which in a few left the potential's cell as it was.", "In our tests the cohesive energies of 22 transition metals missed by 0.4 eV per atom on average, and a compound carries its elements' errors in proportion.", "The states at the Fermi level are averaged over about 0.1 eV.", "A label such as Au1 counts that element's sites, in the structure's order.", "The formation energy is relative to hcp Hf, fcc Au and hcp Zn.", "Our list of phases has no other structure of this formula, so none was compared."], "structure": {"cell": {"a": 5.178, "c": 8.999}, "sites": [["Hf", "1a", 0, 0, 0], ["Au", "2c", "1/3", "2/3", 0], ["Au", "2d", "1/3", "2/3", 0.5], ["Au", "2e", 0, 0, 0.3314], ["Zn", "6i", 0.5, 0, 0.2507]], "relaxed_in": "r²SCAN", "before_relaxation": {"source": "a calculated one from the Alexandria database", "space_group": "P6/mmm", "cell": {"a": 5.241, "c": 9.114}, "sites": [["Hf", "1a", 0, 0, 0], ["Au", "2c", "1/3", "2/3", 0], ["Au", "2d", "1/3", "2/3", 0.5], ["Au", "2e", 0, 0, 0.3265], ["Zn", "6i", 0.5, 0, 0.2504]]}}, "values": {"formation_energy_eV_per_atom": -0.28, "energy_above_hull_meV_per_atom": 19, "cohesive_energy_eV_per_atom": 3.03, "band_gap_eV": 0.0, "states_at_fermi_level_per_eV_per_atom": 0.21, "unenhanced_sommerfeld_coefficient_mJ_per_K2_per_mol_of_atoms": 0.49, "density_g_per_cm3": 13.93, "volume_Å3_per_atom": 16.07, "magnetic_order": "none", "formation_energy_with_spin_orbit_eV_per_atom": -0.293, "band_gap_with_spin_orbit_eV": 0.0, "states_at_fermi_level_with_spin_orbit_per_eV_per_atom": 0.19, "dimensions_of_bonding": 3, "is_polar": false, "nearest_neighbours_Å": {"Zn–Zn": 2.59, "Au–Zn": 2.69, "Hf–Au": 2.98}, "neighbours": {"Hf": "8 Au (2 at 2.98 and 6 at 2.99 Å) and 12 Zn at 3.43 Å", "Au1": "6 Zn at 2.71 Å, 3 Hf at 2.99 Å and 3 Au at 2.99 Å", "Au2": "6 Zn at 2.70 Å and 9 Au (3 at 2.99 and 6 at 3.35 Å)", "Au3": "6 Zn at 2.69 Å, 1 Hf at 2.98 Å and 7 Au (1 at 3.04 and 6 at 3.35 Å)", "Zn": "4 Zn at 2.59 Å, 6 Au (2 at 2.69, 2 at 2.70 and 2 at 2.71 Å) and 2 Hf at 3.43 Å [distorted icosahedron]"}, "lowest_mixture_of_other_formulas": [{"formula": "Au2Zn3", "space_group": "Cmcm", "share_of_atoms": 0.769, "formation_energy_eV_per_atom": -0.211, "structure_is_from": "Alexandria"}, {"formula": "HfAu2", "space_group": "I4/mmm", "share_of_atoms": 0.231, "formation_energy_eV_per_atom": -0.596, "structure_is_from": "the Materials Project"}], "energy_above_that_mixture_meV_per_atom": 19}, "notes_on_the_results": {"notes": ["No lower state came from starting with parallel or opposed spins."]}, "run_times": {"relaxation_and_ground_state": ["The learned potential PET-MAD, first guess at the structure, which DFT may not use (13 atoms): 11 s on 4 vCPUs (AMD EPYC).", "Our DFT code, r²SCAN single point, 7 runs (13 atoms): from 13 s (75 k-points, spin-polarised) to 31 s (196 k-points, spin-polarised, light settings) on 4 vCPUs, summing to 2.3 min.", "Our DFT code, r²SCAN single point, 3 runs (26 atoms, spin-polarised, light settings): from 21 s (98 k-points) to 31 s (96 k-points) on 16 vCPUs, summing to 79 s.", "Our DFT code, r²SCAN relaxation (13 atoms, 245 k-points, 5 steps): 9 s on 16 vCPUs (AMD EPYC).", "Our DFT code, r²SCAN single point with band energies (13 atoms, 320 k-points, bands at 125 k-points): 14 s on 16 vCPUs (AMD EPYC).", "Our DFT code, r²SCAN single point with density of states (13 atoms, 144 k-points, 1,152-point k-mesh for the density of states): 8 s on 16 vCPUs (AMD EPYC).", "Our DFT code, r²SCAN+SOC single point with density of states (13 atoms, 144 k-points, 1,152-point k-mesh for the density of states): 36 s on 16 vCPUs (AMD EPYC).", "Together these used 49 vCPU-minutes."]}}